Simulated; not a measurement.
{"formula": "ZnInGaO4", "space_group": "R3m", "property": "a dopant's or impurity's charge states, levels and formation energy", "of": {"defect": "Ba on Zn's site"}, "series": ["Guests on Zn's site in ZnInGaO4 (R3m)", "Ba on Zn's site in different crystals"], "results": {"r²SCAN": {"method": {"name": "r²SCAN supercell at one k-point, searched from several starting structures in PBEsol, corrected for its size, and set against HSE06's band edges, with the energies of the states that are stable or nearly so from a larger supercell of 175 atoms", "program": "VASP 6.6.1 for the supercells and the alignment of the band edges, and our DFT code for the host's permittivities, gap in HSE06 and competing phases, with our own scripts for the search, the relaxations and the size correction", "known_error": "As it's run here, against 16 measured levels of s and p elements on a site (12 in Si or Ge), this method was 0.09 eV off on average, or 7% of the gap (34% at worst), where guessing mid-gap is 31% off. That passed our mark. It gave no value for 2 more. The tests of the method as it's run here weren't blind: the calculation, and our rules for which values count, were refined after results on those cases had been seen, though nothing was fitted to them. Localised holes have come out as much as 0.8 eV too deep, which for Zn in Ga₂O₃ was 108% of the measured depth. Formation energies were checked only for 8 interstitial 3d metals in Si, and were 0.43 eV (16%) from measured ones on average, and mostly too low.", "formation_energies": "They are VASP's, all lowered by 0.04 eV, which is our DFT code's difference from it on single points at a charge of 0, each with its own elements. That is because VASP's PAW files here are lighter."}, "values": {"host_band_gap_in_HSE06_eV": 3.03, "stable_charges": [1, 0], "transition_levels": [{"charges": "+1/0", "rests_on": "the carrier's orbital in the distorted cell without it, which avoids self-interaction", "above_valence_band_eV": 0.41, "below_conduction_band_eV": 2.62, "kind": "hole localised at the defect"}], "formation_energy_with_fermi_level_at_valence_band_top_eV": {"+2": 2.67, "+1": 2.13, "0": 2.54}, "formation_energy_with_fermi_level_in_mid_gap_eV": 2.54, "growth_for_these_energies": {"favours_the_defect": "most", "chemical_potentials_from_elements_at_0_K_eV": {"Ba": -5.24, "Zn": -2.18}, "in_equilibrium_with": ["the phases into which the crystal would decompose, in its place", "solid ZnGa₂O₄ from the Materials Project", "solid BaGa₂O₄ (structure by analogy)"]}, "unpaired_electrons": {"+1": 1, "0": 0}, "capture_of_a_carrier": {"charge_before": 1, "captures": "electron", "zero_phonon_line_eV": 2.62, "relaxation_energy_eV": 0.9, "mean_phonon_energy_meV": 43, "huang_rhys_factor": 20.9, "classical_barrier_to_nonradiative_capture_eV": 0.82, "emission_peak_if_radiative_eV": 1.72, "emission_width_at_300_K_eV": 0.56}}, "bader_charges": {"method": "Bader's partition of r²SCAN's density in our DFT code, on VASP's structures and spins, in units of e. They are usually much smaller than formal charges.", "by_the_cell's_charge": {"0": {"guest": 1.51, "atom_that_it_replaces": 1.32, "nearest_neighbours": [{"element": "O", "count": 5, "mean_charge": -1.33, "in_the_perfect_crystal": -1.31}]}}}, "second_code": {"method": "Our DFT code repeated the stable states in r²SCAN as single points on VASP's structures and spins, with its own PAW files and its own energies of the elements. It then searched each for a lower electronic state, with the spin free and the atoms held. The structures, the band edges, any change in a larger supercell and any hydrogen-like estimate are taken from the first calculation, so those aren't checked. For a localised carrier only the closed shell at its structure was repeated, since its energy is taken from that.", "levels_above_valence_band": {"(+1/0)": {"VASP_eV": 0.41, "dft_eV": 0.41, "difference_as_percent_of_the_gap": 0.0}}, "formation_energy_from_the_elements_in_mid_gap": {"VASP_eV": -0.48, "dft_eV": -0.52, "difference_as_percent": -8.8}, "search_by_charge": {"0": "It found no state more than 0.05 eV lower."}}}, "HSE06": {"method": {"name": "HSE06 supercell at one k-point, with the atoms relaxed from where r²SCAN left them after a search in PBEsol, and corrected for its size, with r²SCAN's changes of energy in a larger supercell of 175 atoms", "program": "Our DFT code, after the semilocal runs in VASP 6.6.1, with our own scripts for the search, the relaxations and the size correction", "known_error": "As it's run here, against 18 measured levels of s and p elements on a site (13 in Si or Ge), this method was 0.08 eV off on average, or 9% of the gap (36% at worst), and mostly too high, where guessing mid-gap is 32% off. That passed our mark. The tests of the method as it's run here weren't blind: the calculation, and our rules for which values count, were refined after results on those cases had been seen, though nothing was fitted to them. It usually binds a localised hole less deeply than the study in r²SCAN does."}, "values": {"host_band_gap_eV": 3.06, "stable_charges": [1, 0], "transition_levels": [{"charges": "+1/0", "above_valence_band_eV": 0.16, "below_conduction_band_eV": 2.9}], "capture_of_a_carrier": {"charge_before": 1, "captures": "electron", "zero_phonon_line_eV": 2.9, "relaxation_energy_eV": 1.06, "mean_phonon_energy_meV": 44, "huang_rhys_factor": 24.2, "classical_barrier_to_nonradiative_capture_eV": 0.79, "emission_peak_if_radiative_eV": 1.84, "emission_width_at_300_K_eV": 0.61}}}, "DD-RSH-CAM": {"method": {"name": "DD-RSH-CAM supercell at one k-point, with the atoms relaxed from where r²SCAN left them after a search in PBEsol, and corrected for its size, with r²SCAN's changes of energy in a larger supercell of 175 atoms", "program": "Our DFT code, after the semilocal runs in VASP 6.6.1, with our own scripts for the search, the relaxations and the size correction", "known_error": "As it's run here, against 16 measured levels of s and p elements on a site (13 in Si or Ge), this method was 0.10 eV off on average, or 10% of the gap (42% at worst), and mostly too high, where guessing mid-gap is 31% off. That passed our mark. It gave no value for 2 more. The tests of the method as it's run here weren't blind: the calculation, and our rules for which values count, were refined after results on those cases had been seen, though nothing was fitted to them. Localised holes have come out over 1 eV too deep, which for Li in MgO is over 150% of the measured depth."}, "values": {"host_band_gap_eV": 4.49, "stable_charges": [1, 0], "further_charges_may_be_stable": true, "transition_levels": [{"charges": "+1/0", "above_valence_band_eV": 1.43, "below_conduction_band_eV": 3.06}], "capture_of_a_carrier": {"charge_before": 1, "captures": "electron", "zero_phonon_line_eV": 3.06, "relaxation_energy_eV": 1.31, "mean_phonon_energy_meV": 43, "huang_rhys_factor": 30.3, "classical_barrier_to_nonradiative_capture_eV": 0.58, "emission_peak_if_radiative_eV": 1.74, "emission_width_at_300_K_eV": 0.68}}}}, "agreement": "The functionals r²SCAN, HSE06 and DD-RSH-CAM agree that this defect can turn positive (a donor level), and that it is stable at a charge of +1 and 0. A level counts here however deep it is, and needn't dope the crystal. Further charges may be stable in DD-RSH-CAM. The one level that can be compared is (+1/0): r²SCAN, HSE06 and DD-RSH-CAM put it 14%, 5% and 32% of the way up their gaps, and differ by 27% of the gap. These results aren't independent: the hybrids start from r²SCAN's structures and spins, or from each other's, and try no other charge, and r²SCAN takes HSE06's band edges.", "formation_energy_from_the_elements_in_mid_gap": {"about": "The guest comes from its element at 0 K, and any atom that it replaces returns to its own, so no compound limits their chemical potentials. The Fermi level is in the middle of HSE06's gap, and each method has its own lowest charge there. The elements have r²SCAN's structures and magnetic orders in each method, but for weak moments and moves worth under 0.05 eV, and any change that r²SCAN found in a larger supercell is added in each. Unless it's noted otherwise, the r²SCAN and rev-vdW-DF2 values are VASP's, shifted by our DFT code's difference from it on single points in r²SCAN. The HSE06 value comes from the same code and supercells as its levels, with no dispersion forces. The rev-vdW-DF2 value comes from single points in VASP on r²SCAN's structures and spins, at each charge within 0.5 eV of the lowest in r²SCAN. HSE06's and rev-vdW-DF2's formation energies haven't been checked against measurements.", "r²SCAN": {"program": "VASP, shifted towards our DFT code", "charge": 0, "energy_eV": -0.52}, "HSE06": {"program": "our DFT code", "charge": 0, "energy_eV": -0.32, "by_charge_with_fermi_level_at_valence_band_top_eV": {"+1": -0.48, "0": -0.32}}, "rev-vdW-DF2": {"program": "VASP, shifted towards our DFT code", "charge": 0, "energy_eV": -0.55}, "agreement": {"on_the_sign": "they agree", "spread_eV": 0.23, "spread_as_percent_of_the_mean_size": 50}}, "explaining_quantities": {"about": "These are for the first supercell, and the charges that came out stable, except those whose energy is only an estimate. Each functional relaxes from the last one's structure, and stops once it's predicted to gain under 8 meV more (16 in r²SCAN, after its first step), so distances may be a few hundredths of an Å off its own minimum, or still the last one's. One k-point can split bonds that should be equal, by as much as 6% for a soft centre in a narrow gap, and so a splitting of that size doesn't show a real distortion. A guest's move off its site may be false too. Orbitals are Kohn–Sham ones at the supercell's one k-point, which misses the band edges, and count from that functional's own valence-band top with no correction for the cell's charge, so they aren't transition levels. The nearest atoms needn't all be bonded.", "host_band_edges_on_r²SCAN's_structure_with_the_mean_potentials_aligned": {"r²SCAN": {"valence_band_top_eV": 0.0, "conduction_band_bottom_eV": 1.76}, "HSE06": {"valence_band_top_eV": -0.96, "conduction_band_bottom_eV": 2.07}}, "host_static_permittivity_in_r²SCAN_principal_values": [9.4, 9.4, 13.0], "r²SCAN": {"moments_and_shares": "within VASP's atomic spheres", "nearest_atoms_of_the_replaced_atom_Å": {"O": [1.97, 1.99, 1.99, 1.99]}, "by_charge": {"+1": {"nearest_atoms_Å": {"O": [2.3, 2.33, 2.45, 2.46, 2.66]}, "guest_off_its_site_Å": 0.38, "largest_move_of_a_host_atom_Å": 0.58, "percent_of_the_trapped_carrier_on_the_guest": 9}, "0": {"nearest_atoms_Å": {"O": [2.34, 2.43, 2.43, 2.46, 2.68]}, "guest_off_its_site_Å": 0.39, "largest_move_of_a_host_atom_Å": 0.54, "the_cell's_moment_μB": 0, "highest_filled_orbital": {"eV": -0.09, "percent_on_the_guest": 2}, "lowest_empty_orbital": {"eV": 2.82, "percent_on_the_guest": 0}}}}, "HSE06": {"moments_and_shares": "Hirshfeld's and Voronoi's, in our DFT code", "nearest_atoms_of_the_replaced_atom_Å": {"O": [1.98, 2.0, 2.0, 2.0]}, "by_charge": {"+1": {"nearest_atoms_Å": {"O": [2.31, 2.33, 2.42, 2.43, 2.64]}, "guest_off_its_site_Å": 0.33, "largest_move_of_a_host_atom_Å": 0.55, "the_cell's_moment_μB": 1, "moment_on_the_guest_μB": 0.08, "highest_filled_orbital": {"eV": -0.14, "percent_on_the_guest": 4}, "lowest_empty_orbital": {"eV": 1.43, "percent_on_the_guest": 9}}, "0": {"nearest_atoms_Å": {"O": [2.32, 2.42, 2.42, 2.42, 2.67]}, "guest_off_its_site_Å": 0.25, "largest_move_of_a_host_atom_Å": 0.53, "the_cell's_moment_μB": 0, "highest_filled_orbital": {"eV": -0.02, "percent_on_the_guest": 3}, "lowest_empty_orbital": {"eV": 4.13, "percent_on_the_guest": 1}}}}, "DD-RSH-CAM": {"moments_and_shares": "Hirshfeld's and Voronoi's, in our DFT code", "nearest_atoms_of_the_replaced_atom_Å": {"O": [1.99, 2.0, 2.0, 2.0]}, "by_charge": {"+2": {"is_settled": false, "nearest_atoms_Å": {"O": [2.35, 2.4, 2.41, 2.55, 2.92], "Zn": [2.92]}, "guest_off_its_site_Å": 1.0, "largest_move_of_a_host_atom_Å": 1.49, "the_cell's_moment_μB": 0, "highest_filled_orbital": {"eV": 0.19, "percent_on_the_guest": 3}, "lowest_empty_orbital": {"eV": 5.44, "percent_on_the_guest": 1}}, "+1": {"nearest_atoms_Å": {"O": [2.32, 2.36, 2.4, 2.41, 2.64]}, "guest_off_its_site_Å": 0.26, "largest_move_of_a_host_atom_Å": 0.52, "the_cell's_moment_μB": 1, "moment_on_the_guest_μB": 0.07, "highest_filled_orbital": {"eV": 0.01, "percent_on_the_guest": 5}, "lowest_empty_orbital": {"eV": 3.9, "percent_on_the_guest": 10}}, "0": {"nearest_atoms_Å": {"O": [2.33, 2.4, 2.41, 2.41, 2.67]}, "guest_off_its_site_Å": 0.22, "largest_move_of_a_host_atom_Å": 0.53, "the_cell's_moment_μB": 0, "highest_filled_orbital": {"eV": 0.11, "percent_on_the_guest": 4}, "lowest_empty_orbital": {"eV": 5.61, "percent_on_the_guest": 1}}}}}, "structure": {"host": {"relaxed_in": "r²SCAN", "relaxed_by": "our DFT code", "cell": {"a": 3.311, "c": 25.765}, "sites": [["Zn", "3a", 0, 0, 0], ["In", "3a", 0, 0, 0.2157], ["Ga", "3a", 0, 0, 0.4317], ["O", "3a", 0, 0, 0.0977], ["O", "3a", 0, 0, 0.3553], ["O", "3a", 0, 0, 0.5074], ["O", "3a", 0, 0, 0.9235]], "starting_structure": "a calculated one from the Materials Project"}, "defect_in_r²SCAN": {"supercell_vectors_Å": [[-4.966, -8.601, 0.0], [4.966, -8.601, 0.0], [-1.655, -4.779, 8.588]], "the_16_nearest_atoms_from_the_guest_by_charge_Å": {"+1": [["O", -0.33, 0.22, -2.26], ["O", 1.89, -1.04, 0.87], ["O", -2.11, -0.89, 0.85], ["O", -0.26, 2.29, 0.85], ["O", -0.18, 0.12, 2.65], ["Zn", 1.48, -2.89, 0.17], ["Zn", 3.27, 0.23, 0.15], ["Zn", -1.97, -2.71, 0.16], ["Ga", 1.46, -0.82, 2.91], ["Zn", 1.38, 3.1, 0.16], ["O", 1.37, -2.61, -1.76], ["In", 1.39, -0.77, -3.05], ["Ga", -1.93, -0.78, 2.75], ["O", 2.97, 0.17, -1.77], ["Ga", -0.27, 2.1, 2.74], ["Zn", -3.57, 0.18, 0.15]], "0": [["O", 0.3, -0.15, -2.31], ["O", 0.31, 2.22, 0.92], ["O", -1.78, -1.36, 0.93], ["O", 2.02, -1.15, 0.8], ["O", 0.22, -0.11, 2.67], ["Zn", -3.17, -0.17, 0.18], ["Zn", -1.41, 2.86, 0.18], ["Ga", -1.45, -1.12, 2.77], ["Ga", 0.26, 1.84, 2.77], ["Zn", -1.39, -3.08, 0.12], ["Zn", 1.99, 2.76, 0.12], ["O", -2.94, -0.18, -1.77], ["O", -1.3, 2.67, -1.77], ["Ga", 1.92, -1.09, 2.74], ["O", -2.97, 1.73, 0.74], ["Zn", 1.95, -2.99, 0.19]]}}}, "notes": {"on all the methods": ["Charges from +2 to −2 were calculated, in a supercell of 63 atoms whose images lie 9.9 Å apart. There, at one mean-value k-point, away from Γ, VASP relaxed 31 defect structures with PBEsol, and then, with r²SCAN, the best at each charge that the defect held. A relaxation stops, often at its first step in the second functional, once it is predicted to gain under 4 meV more in the first or 8 meV in the second (16 after its first step), and that gain is counted. One that runs out of steps may have up to 50 meV left. The size correction (after Kumagai and Oba) uses a static permittivity of 9.4 to 13.0 by axis. Of the structures in PBEsol, 4 began from random distortions, at a charge of 0. Where PBEsol left other forms near the best there, the lowest few were relaxed in r²SCAN too. Last, three in PBEsol began from the best structure of a nearby charge. That stage found no clearly lower state that is counted. Since the first supercell's size can decide between close structures, one more of them, at a charge of 0, was relaxed in r²SCAN in a larger one too. No clearly lower state came of that.", "An electron that might trap itself beside it wasn't sought.", "Only the nearest neighbours are listed, so longer bonds may be left out.", "Every value leaves out spin–orbit coupling, which in r²SCAN narrows the host's gap by 0.02 eV (1%).", "The host was relaxed with its symmetry kept. On a coarser k-mesh that both codes took, VASP's gap with the supercell's PAW files differs from our DFT code's in HSE06 by −0.051 eV (−1.7%), and in DD-RSH-CAM by −0.065 eV (−1.5%). The conduction-band bottom is set by our DFT code's gap, so depths below it from VASP's cells would change by as much against VASP's own.", "DD-RSH-CAM's share of exact exchange comes from the electronic permittivity in r²SCAN, and wasn't made self-consistent. Fitted to the screening in the random-phase approximation on r²SCAN's bands, its inverse range is 1.45 Å⁻¹.", "The search can still miss a lower structure. In 91 settled defects of a random sample, twelve further random starting structures at each charge that they held lowered the least energy at some Fermi level by over 0.1 eV in 11, in r²SCAN's first supercell. The median of those falls was 0.4 eV (17% of the gap), and the largest 1.9 eV. Counting unstable charges too, 27 of 424 states fell by over 0.1 eV. This record's values include no such further random structures.", "To scale any error here, 0.1 eV is 3.3% of this crystal's gap in HSE06. The tests and other runs of ours that the methods' notes cite mostly used earlier builds of the programs."], "on r²SCAN": ["Aligned by the mean electrostatic potential, HSE06's valence-band top lies 0.96 eV below r²SCAN's, and its conduction-band bottom 0.32 eV above r²SCAN's, whose gap is 1.76 eV with the supercell's settings. Unless it is said below, a deep level stays put while those edges move, so its depth changes by that edge's shift.", "With r²SCAN, VASP also relaxed the states that are stable or nearly so in a larger supercell, of 175 atoms whose images lie 12.8 Å apart, and corrected them likewise. That changed their energies by −0.05 eV at +1 with the hole trapped, −0.20 eV at +1 with the hole trapped in another way and −0.27 eV at 0. The results include those changes, while the structures are the first cell's. Any other charge takes the change of the nearest one that was repeated without a trapped carrier. Counting from the valence-band top, the first cell alone gave (+1/0) at 0.63 eV. A still larger cell might move (+1/0) and the formation energy by up to as much again, either way.", "At the level (+1/0) the hole is localised on a single O (one with 1 Ba, 1 Ga and 2 Zn neighbours). Its energy is taken from the orbital that it empties, in the distorted cell with that orbital filled, since r²SCAN would spread it out, and moves with the valence-band top from r²SCAN to HSE06.", "At a charge of 0, it has 5 O at 2.34 to 2.68 Å, where Zn had 5 O at 1.97 to 2.52 Å, and lies 0.4 Å off the site. At a charge of +1 the defect has the localised hole. 61% of its orbital is on one O, with 9% on one Ba nearby. The O's bond to Ga, of 1.93 Å, lengthens by 0.17 Å, its 2 bonds to Zn, of 1.94 Å, lengthen by 0.08 Å, and its bond to Ba, of 2.46 Å, shortens by 0.13 Å. The O moves 0.20 Å relative to those neighbours.", "At a charge of +2 it or the atoms near it can rearrange, but the best such structure that was found misses being stable by 0.54 eV where it comes nearest: it has 5 O at 2.37 to 2.86 Å, where Zn had 4 O at 1.99 Å, and lies 1.1 Å off the site, and one O atom has moved 1.5 Å off its site, and two O have formed a bond of 1.53 Å.", "These energies put the crystal 22 meV per atom above its competing phases of other formulas, which is within the functional's error, so it is taken as level with them, which narrows the chemical potentials' range or fixes them.", "At a charge of +1 the defect can capture an electron from the conduction-band bottom, which frees 2.62 eV. The atoms then move, by 4.9 amu^½ Å in mass-weighted distance, and give 0.90 eV to phonons, so the emission peaks at 1.72 eV. That relaxation includes its change of +0.05 eV from the first supercell to the larger one in r²SCAN, since that cell changed the two charges' energies unequally. Of the first supercell's 0.85 eV, 0.32 eV is the correction for the cell's size, mostly for the ions' polarisation beyond it. The motion and its forces are only those within the cell. By the forces that set off that motion, the phonons' mean energy is 43 meV, and so the Huang–Rhys factor is 21. That makes the band 0.46 eV wide at half its height in the cold, and 0.56 eV at 300 K. The two states' parabolas cross 0.82 eV up, which is the classical barrier to capture without light. Any error in HSE06's gap passes into these energies. Stiff modes rule the phonons' mean energy, so the Huang–Rhys factor is a lower bound. In our tests of an earlier version of this method in GaN, emission peaks were 0.15 to 0.9 eV too low, or 4 to 26% of its gap.", "By this method a hole also traps itself in the perfect crystal, by perhaps 0.25 eV, so no more than the rest of its depth binds it to the defect.", "O₂ is taken as no richer than at 1000 K and 1 bar, and all else is at 0 K.", "HSE06 often makes so wide a gap too narrow, by a few tenths of an eV or, in the widest, by over 2 eV, so levels may lie further from one edge or both than is given, and one just inside the true gap may be missed. The edges' error also passes into the formation energies of charged states, and of those with a shallow or localised carrier.", "The chemical potentials rest on energies at 0 K in r²SCAN, by our DFT code, of the elements, the host and any competing phases, each relaxed within its symmetry and searched for lower magnetic states in small cells. Those phases were picked from lists of known and predicted crystals by earlier calculations and learned potentials' estimates, so one may have been missed. Unmeasured cells that seem to be only the host with a little of the guest weren't counted.", "The formation energy depends only on the difference between the two chemical potentials, and other pairs may give the same.", "The potentials depend on a compound of which our lists have no measured structure. If it isn't really so stable, the defect would usually cost less."], "on HSE06": ["Our DFT code then relaxed the perfect cell and four of the defect's structures in HSE06, on the same lattice. The perfect cell's atoms moved by up to 0.01 Å, which gained 0.02 eV, and the defect's structures were given the same moves beforehand. The valence-band top and the gap of 3.06 eV are HSE06's by our DFT code for the crystal's own cell, whose atoms were relaxed likewise, but on a k-mesh and with its symmetry kept. That widened the gap by 0.03 eV.", "At each structure's end our DFT code searched for a lower electronic state, with the net spin free. The atoms were held in that search, so it can miss a state that is lower only once they have moved. For the states that count it found none more than 0.03 eV lower.", "With r²SCAN, VASP also relaxed the states that are stable or nearly so in a larger supercell, of 175 atoms whose images lie 12.8 Å apart, and corrected them likewise. That changed their energies by −0.05 eV at +1 and −0.27 eV at 0. HSE06 wasn't run in that cell, and its energies at those charges are given the same changes. A still larger cell might move a level by up to as much again, either way. Any other charge takes the change of the nearest one that was repeated without a trapped carrier. Where its own hole is spread and not trapped, that state takes the change of the one without it.", "As the Fermi level rises through the gap, the defect's charge goes from +1 to 0. (+1/0) lies 0.16 eV above the valence-band top and 2.90 eV below the conduction-band bottom. No negative state was found to be stable in the gap.", "Counting from the valence-band top, the study from r²SCAN's energies, in HSE06's gap of 3.03 eV on r²SCAN's structure, has (+1/0) at 0.41 eV. That study's energy at a charge of +1 isn't plain r²SCAN's, whose self-interaction tends to spread a carrier. The trapped hole's energy is taken from its orbital, as calculated in the same structure without that carrier.", "At a charge of 0, it has 5 O at 2.32 to 2.67 Å, where Zn had 5 O at 1.98 to 2.52 Å. At a charge of +1, with one unpaired electron and 71% of the atoms' spin on one O, it has 5 O at 2.31 to 2.64 Å, where Zn had 5 O at 1.98 to 2.52 Å, and lies 0.3 Å off the site.", "At a charge of +2 it can rearrange, but the best such structure that was found misses being stable by 0.24 eV where it comes nearest: it has 4 O at 2.35 to 2.56 Å, where Zn had 4 O at 1.99 Å, and lies 1.0 Å off the site, and one O atom has moved 1.5 Å off its site, and two O have formed a bond of 1.47 Å.", "The defect's own relaxation in HSE06 gained 0.07 eV at +2, 0.05 eV at +1 and 0.06 eV at 0. With self-interaction taken out, the study in r²SCAN traps a hole 0.41 eV from the valence-band top, at a charge of +1. Methods can differ by half an eV or more on such a carrier, even on one structure.", "At a charge of +1 the defect can capture an electron from the conduction-band bottom, which frees 2.90 eV. The atoms then move, by 5.0 amu^½ Å in mass-weighted distance, and give 1.06 eV to phonons, so the emission peaks at 1.84 eV. That relaxation includes its change of +0.05 eV from the first supercell to the larger one in r²SCAN, since that cell changed the two charges' energies unequally. Of the first supercell's 1.01 eV, 0.29 eV is the correction for the cell's size, mostly for the ions' polarisation beyond it. The motion and its forces are only those within the cell. By the forces that set off that motion, the phonons' mean energy is 44 meV, and so the Huang–Rhys factor is 24. That makes the band 0.51 eV wide at half its height in the cold, and 0.61 eV at 300 K. The two states' parabolas cross 0.79 eV up, which is the classical barrier to capture without light. Any error in HSE06's gap passes into these energies. Stiff modes rule the phonons' mean energy, so the Huang–Rhys factor is a lower bound. This hybrid's light, as it's calculated here, wasn't checked against measurement.", "HSE06 often makes so wide a gap too narrow, by a few tenths of an eV or, in the widest, by over 2 eV, so levels may lie further from one edge or both than is given, and one just inside the true gap may be missed.", "The search can miss holes that are trapped on separate anions, and the hybrid was given a further start for them only where its notes say so, on one choice of atoms. So a state with several holes may lie lower than any here, by some tenths of an eV or more, which would move or add levels on the valence band's side."], "on DD-RSH-CAM": ["Our DFT code then relaxed the perfect cell and four of the defect's structures in DD-RSH-CAM, on the same lattice. The perfect cell's atoms moved by up to 0.02 Å, which gained 0.06 eV, and the defect's structures were given the same moves beforehand. The valence-band top and the gap of 4.49 eV are DD-RSH-CAM's by our DFT code for the crystal's own cell, whose atoms were relaxed likewise, but on a k-mesh and with its symmetry kept. That widened the gap by 0.06 eV. DD-RSH-CAM's share of exact exchange falls from 100% at short range to 24% at long range, which is the inverse of the crystal's electronic permittivity, and is half way between at 0.3 Å.", "At a charge of +2, some of the holes are in a bond between the host's own O atoms. In DD-RSH-CAM the lowest such bond that we found in the perfect crystal, calculated likewise, has its own level (+2/0) 1.17 eV above the valence-band top. The defect's state in DD-RSH-CAM lies 0.31 eV higher than it would with such holes in such bonds far away (by that bond's energy in the first supercell), so they are taken as the host's, and that method counts no charge from +2 up. Whether a charge more positive than +1 is stable isn't known.", "At each structure's end our DFT code searched for a lower electronic state, with the net spin free. The atoms were held in that search, so it can miss a state that is lower only once they have moved. For the states that count it found none more than 0.03 eV lower.", "With r²SCAN, VASP also relaxed the states that are stable or nearly so in a larger supercell, of 175 atoms whose images lie 12.8 Å apart, and corrected them likewise. That changed their energies by −0.05 eV at +1 and −0.27 eV at 0. DD-RSH-CAM wasn't run in that cell, and its energies at those charges are given the same changes. A still larger cell might move a level by up to as much again, either way. Any other charge takes the change of the nearest one that was repeated without a trapped carrier. Where its own hole is spread and not trapped, that state takes the change of the one without it.", "As the Fermi level rises through the gap, the defect's charge seems to go from +2 to +1, then 0. (+2/+1) isn't settled, and came out 0.47 eV above the valence-band top and 4.01 eV below the conduction-band bottom. (+1/0) lies 1.43 eV above the valence-band top and 3.06 eV below the conduction-band bottom. No negative state was found to be stable in the gap.", "Counting from the valence-band top, the study from r²SCAN's energies, in HSE06's gap of 3.0 eV, has (+1/0) at 0.41 eV. That puts (+1/0) 2.62 eV below HSE06's conduction-band bottom. That study's energy at a charge of +1 isn't plain r²SCAN's, whose self-interaction tends to spread a carrier. The trapped hole's energy is taken from its orbital, as calculated in the same structure without that carrier.", "At a charge of 0, it has 5 O at 2.33 to 2.67 Å, where Zn had 5 O at 1.99 to 2.52 Å. At a charge of +1, with one unpaired electron and 83% of the atoms' spin on one O, it has 5 O at 2.32 to 2.64 Å, where Zn had 5 O at 1.99 to 2.52 Å, and lies 0.3 Å off the site. At a charge of +2, it has 4 O at 2.35 to 2.55 Å, where Zn had 4 O at 2.00 Å, and lies 1.0 Å off the site, and one O atom has moved 1.5 Å off its site, and two O have formed a bond of 1.45 Å.", "The defect's own relaxation in DD-RSH-CAM gained 0.16 eV at +2, 0.15 eV at +1 and 0.11 eV at 0. With self-interaction taken out, the study in r²SCAN traps a hole 0.41 eV from the valence-band top, at a charge of +1. Methods can differ by half an eV or more on such a carrier, even on one structure.", "At a charge of +1 the defect can capture an electron from the conduction-band bottom, which frees 3.06 eV. The atoms then move, by 4.3 amu^½ Å in mass-weighted distance, and give 1.31 eV to phonons, so the emission peaks at 1.74 eV. That relaxation includes its change of +0.05 eV from the first supercell to the larger one in r²SCAN, since that cell changed the two charges' energies unequally. Of the first supercell's 1.26 eV, 0.30 eV is the correction for the cell's size, mostly for the ions' polarisation beyond it. The motion and its forces are only those within the cell. By the forces that set off that motion, the phonons' mean energy is 43 meV, and so the Huang–Rhys factor is 30. That makes the band 0.56 eV wide at half its height in the cold, and 0.68 eV at 300 K. The two states' parabolas cross 0.58 eV up, which is the classical barrier to capture without light. Any error in DD-RSH-CAM's gap passes into these energies. Stiff modes rule the phonons' mean energy, so the Huang–Rhys factor is a lower bound. This hybrid's light, as it's calculated here, wasn't checked against measurement.", "In our tests on oxides of Zn, Cd or main-group metals, DD-RSH-CAM's gap was usually wider than the measured one, in nine of them by 0.7 eV on average. So this gap may be too wide, and levels may lie nearer one edge or both than is given.", "The search can miss holes that are trapped on separate anions, and the hybrid was given a further start for them only where its notes say so, on one choice of atoms. So a state with several holes may lie lower than any here, by some tenths of an eV or more, which would move or add levels on the valence band's side.", "This Ba has no valence electron left to give once the defect's charge is 0, so at +2 the further holes are on the host's atoms."]}, "run_times": ["HSE06 single point, with a search for lower states, in our DFT code, 2 runs (63 atoms): 97 to 171 s each on 8 vCPUs (AMD EPYC, Intel Xeon).", "HSE06 relaxation, with a search for lower states, in our DFT code, 2 runs (63 atoms): 124 to 740 s each on 8 vCPUs (AMD EPYC, Intel Xeon).", "HSE06 band edges of the host in our DFT code (7 atoms): 11 s on 16 vCPUs (AMD EPYC).", "HSE06 relaxation of the host's own cell in our DFT code (7 atoms): 36 s on 8 vCPUs (AMD EPYC).", "HSE06 band edges of the host in our DFT code (7 atoms): 19 s on 8 vCPUs (AMD EPYC).", "HSE06 relaxation, with a search for lower states, in our DFT code, 4 runs (63 atoms): 14 to 44 s each on one H200.", "DD-RSH-CAM single point, with a search for lower states, in our DFT code (63 atoms): 296 s on 8 vCPUs (AMD EPYC).", "DD-RSH-CAM relaxation, with a search for lower states, in our DFT code, 2 runs (63 atoms): 214 to 542 s each on 8 vCPUs (AMD EPYC).", "DD-RSH-CAM band edges of the host in our DFT code (7 atoms): 19 s on 16 vCPUs (AMD EPYC).", "DD-RSH-CAM relaxation of the host's own cell in our DFT code (7 atoms): 60 s on 8 vCPUs (AMD EPYC).", "DD-RSH-CAM band edges of the host in our DFT code (7 atoms): 63 s on 8 vCPUs (Intel Xeon).", "DD-RSH-CAM relaxation, with a search for lower states, in our DFT code, 4 runs (63 atoms): 24 to 45 s each on one H200.", "DD-RSH-CAM single point, with a search for lower states, in our DFT code (63 atoms): 12 s on one H200.", "HSE06 single point of a reference in our DFT code, 2 runs (1 to 2 atoms): 19 to 28 s each on 8 vCPUs (AMD EPYC).", "r²SCAN single point, with a search for lower states, in our DFT code, 3 runs (63 atoms): 30 to 115 s each on 8 vCPUs (AMD EPYC, Intel Xeon).", "r²SCAN single point of a reference in our DFT code, 2 runs (1 to 2 atoms): 2 to 6 s each on 8 vCPUs (AMD EPYC)."]}